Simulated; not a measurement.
{"formula": "K3AuS2", "space_group": "R-3c", "property": "Mössbauer parameters", "of": {"nucleus": "197Au"}, "method": {"name": "r²SCAN+rVV10", "program": "dft", "known_error": "Those of linear gold(I) were 11 to 38% too small, and those of square-planar gold(III) up to 1.9 mm/s off, most of all where the measured one is near zero."}, "notes": ["Spin–orbit coupling is left out, which can move the gradients at and beside Au. In our tests it moved some heavy elements' by next to nothing, and Bi's in Bi₂Se₃ by over half.", "The line was fitted to shifts from −1.47 to +2.45 mm/s, so one outside that range may be further off.", "The remaining notes are on the crystal's structure and ground state.", "The gap in r²SCAN+rVV10 is typically 20 to 30% too narrow, by our tests."], "values": {"sites": {"Au": {"isomer_shift_mm_per_s": null, "quadrupole_splitting_mm_per_s": -6.5, "Vzz_1e21_V_per_m2": -61.3, "asymmetry": 0, "Vzz_axis": "along c (towards a neighbouring S)"}}}, "structure": {"cell": {"a": 8.539, "c": 17.568}, "sites": [["K", "18e", 0.284, 0, 0.25], ["Au", "6b", 0, 0, 0], ["S", "12c", 0, 0, 0.1317]], "relaxed_in": "r²SCAN+rVV10", "starting_structure": "a calculated one, made by putting other elements into a structure from the Materials Project or the Crystallography Open Database and relaxing it with the learned potential PET-OMat"}, "ground_state": {"method": "r²SCAN+rVV10", "program": "dft", "energy_above_hull_meV_per_atom": 0, "magnetic_order": "none"}, "notes_on_the_results": {"notes": ["The parameters are for atoms at rest. Velocities are for the γ ray of 77.3 keV. The splitting has the sign of eQVzz, for the ground level's tabulated quadrupole moment Q of +547 mb (Stone, IAEA, INDC(NDS)-0833, 2021).", "At Au the isomer shift comes out as +4.04 mm/s.", "By Löwdin's projections in the DFT code, Au's d orbitals hold 9.69 electrons, and dxy + dx²−y² − (dxz + dyz)/2 − dz² is +0.27, with z along the axis of Vzz. These counts move charge from anions to cations, so they compare only between sites with like neighbours, and to about 0.03 electron. A positive imbalance makes Vzz more positive, but uneven p orbitals, which aren't counted, often outweigh it.", "The isomer shift is against a source in Pt, from the density at the nucleus by a straight line that is fitted to the measured shifts of 12 sites. It misses those by nearly a fifth of their range, so the shift isn't given as a value."]}, "run_times": {"this_property": ["r²SCAN+rVV10 single point with electric field gradients (12 atoms, 5×5×5 k-mesh): 13 s on 4 vCPUs (Intel Xeon).", "r²SCAN+rVV10 single point (12 atoms, 5×5×5 k-mesh): 30 s on 4 vCPUs (Intel Xeon).", "Together these used 2.9 vCPU-minutes."]}}